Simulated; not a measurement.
{"formula": "Mg3Ir2Al", "space_group": "Fd-3m", "property": "Mössbauer parameters", "of": {"nucleus": "193Ir"}, "method": {"name": "r²SCAN", "program": "dft", "known_error": "These runs use's own PAW data, which differ from the ground state's."}, "notes": ["Spin–orbit coupling is left out, which can move the gradients at and beside Ir. In our tests it moved some heavy elements' by next to nothing, and Bi's in Bi₂Se₃ by over half."], "structure": {"origin_choice": 2, "cell": {"a": 11.711}, "sites": [["Mg", "48f", 0.4239, 0.125, 0.125], ["Ir", "32e", 0.2127, 0.2127, 0.2127], ["Al", "16c", 0, 0, 0]], "relaxed_in": "r²SCAN", "starting_structure": "a guess, made by putting other elements into another crystal's structure, and relaxing or resizing it with learned potentials"}, "values": {"sites": {"Ir": {"isomer_shift_mm_per_s": 0.4, "quadrupole_splitting_mm_per_s": -2.13, "Vzz_1e21_V_per_m2": -13.8, "asymmetry": 0, "Vzz_axis": "along ⟨111⟩"}}}, "ground_state": {"method": "r²SCAN", "program": "dft", "energy_above_hull_meV_per_atom": 0, "magnetic_order": "none"}, "notes_on_the_results": {"notes": ["The parameters are for atoms at rest. Velocities are for the γ ray of 73 keV. The splitting has the sign of eQVzz, for the ground level's tabulated quadrupole moment Q of +751 mb (Stone, IAEA, INDC(NDS)-0833, 2021).", "By Löwdin's projections in the DFT code, Ir's d orbitals hold 8.51 electrons, and dxy + dx²−y² − (dxz + dyz)/2 − dz² is +0.08, with z along the axis of Vzz. These counts move charge from anions to cations, so they compare only between sites with like neighbours, and to about 0.03 electron. A positive imbalance makes Vzz more positive, but uneven p orbitals, which aren't counted, often outweigh it.", "The isomer shift is against Ir metal, from the density at the nucleus by a straight line that is fitted to the measured shifts of 7 sites. So few sites make the known error itself unsure, and five of them are complex ions, which we calculated in salts of our own choice."]}, "run_times": {"this_property": ["r²SCAN single point with electric field gradients (24 atoms, 8×8×8 k-mesh): 58 s on 4 vCPUs (Intel Xeon).", "r²SCAN single point with electric field gradients on a coarser k-mesh as a check (24 atoms, 6×6×6 k-mesh): 30 s on 4 vCPUs (Intel Xeon).", "r²SCAN single point (24 atoms, 6×6×6 k-mesh): 30 s on 4 vCPUs (AMD EPYC).", "Together these used 7.9 vCPU-minutes."]}}